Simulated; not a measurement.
{"formula": "V5Cr4Ni", "space_group": "P4/mmm", "property": "magnetocrystalline anisotropy and orbital moments", "method": {"name": "r²SCAN with spin–orbit coupling, in the projected form, by second variation, summed by tetrahedra", "program": "dft", "known_error": "On 20 ferromagnetic metals in our tests, given their measured structures and orders, it had the measured easy direction for 16 and the anisotropy constant within a factor of two for 10, but another order can reverse its sign. r²SCAN has no unique form for spins that can tilt. On 60 random magnets with small cells, in the DFT code but with smearing, older PAW data and coarser k-meshes, the spin–orbit part in its multicollinear form, which we trust less, differed from the projected form's by a median of 21%, and had the other sign for 6. In the projected form, second variation came within 10% of self-consistent runs for 56 of the 58 of those that had both."}, "notes": ["In the calculated order, spins are opposed in all of the Cr2–V3 pairs at 2.51 Å and in all of the Cr1–V2 pairs at 2.55 Å. An element's sites are numbered as they come in the structure. The real crystal's pattern can be another.", "The anisotropy is for 0 K, and includes the dipolar energy. We haven't tested the orbital moments against measurements.", "The remaining notes are on the crystal's structure and ground state.", "r²SCAN puts the magnetic metals Cr, Fe and Co too low in energy beside many of their compounds, so one that has been made can seem unstable, most of all where that element is among its competing phases.", "r²SCAN can give a metal moments that are too large, or that the real one lacks, and can choose the wrong order."], "values": {"anisotropy_constant_MJ_per_m3": -0.28, "anisotropy_energy_meV_per_magnetic_atom": -0.024, "easy_plane_at_right_angles_to": "c", "direction_is_clear_of_the_k_point_error": true, "spin_magnetisation_T": 0.06, "orbital_moments_μB": {"spins along c": {"V1": -0.013, "V2": -0.014, "V3": -0.007, "Cr1": -0.009, "Cr2": -0.006, "Ni": 0.018}, "spins along a": {"V1": -0.014, "V2": -0.014, "V3": -0.009, "Cr1": -0.008, "Cr2": -0.005, "Ni": 0.016}}}, "structure": {"cell": {"a": 2.948, "c": 14.497}, "sites": [["V", "1a", 0, 0, 0], ["V", "2g", 0, 0, 0.2026], ["V", "2g", 0, 0, 0.4006], ["Cr", "2h", 0.5, 0.5, 0.1013], ["Cr", "2h", 0.5, 0.5, 0.3043], ["Ni", "1d", 0.5, 0.5, 0.5]], "relaxed_in": "r²SCAN", "starting_structure": "a calculated one from the Alexandria database"}, "ground_state": {"method": "r²SCAN", "program": "dft", "energy_above_hull_meV_per_atom": 55, "magnetic_order": "ferrimagnetic"}, "notes_on_the_results": {"notes": ["Spin–orbit coupling is added to the collinear state by second variation. In r²SCAN the spin moments within atomic spheres are V1 −1.02, V2 −1.03, V3 −1.06, Cr1 1.72, Cr2 1.55, Ni −0.39 μB. The magnetic atoms are taken to be those of V1, V2, V3, Cr1 and Cr2.", "The spins lie in the plane at right angles to c. Along c they cost 0.0241 meV per magnetic atom more, so K = −0.275 MJ/m³, to within about 0.008 from the k-points and how they are summed.", "In meV per magnetic atom, the energy along a less that along c is made of −0.0174 from spin–orbit coupling in second variation with smearing, −0.0014 from removing the smearing and −0.0052 from the dipolar fields between the atoms (without a sample's shape). Half the change in each element's spin–orbit energy is V −0.0041, Cr −0.0037, Ni −0.0095. That splits what two elements cause together equally between them, and would add up to the first part if second order were exact.", "Orbital moments are means over a site's atoms, projected on orthogonalised (Löwdin) atomic orbitals, in second variation, and positive where parallel to the atom's spin.", "The anisotropy field 2|K|/M would be 11.6 T, but no field, magnetic hardness or energy product is given as a value where μ₀M is under 0.2 T.", "The dipolar part is summed over the spin density of the run without spin–orbit coupling. It leaves out each atom's field on itself, taking an atom to be all the points that lie nearest to it.", "In its projected form, r²SCAN sees the spin density only along the direction that is being tested, so a tilt of the spins away from that direction has no exchange field.", "The finest k-mesh has 4,056 points. The directions' energies are summed on it by tetrahedra, which have no smearing but converge more slowly with the k-mesh. The density, the spin and orbital moments and the elements' shares have a Gaussian smearing of 0.1 eV. The PAW data and the cutoff, of 528 eV, are the defaults of the DFT code."]}, "run_times": {"this_property": ["r²SCAN single point (10 atoms, 507 k-points, spin-polarised): 23 s on 4 vCPUs (Intel Xeon).", "NumPy and SciPy, dipolar sum over the spin density: 4 s on 4 vCPUs (Intel Xeon).", "r²SCAN single point with force-theorem magnetic anisotropy, continued from the converged state (10 atoms, 507 k-points, 4,056-point k-mesh for the non-self-consistent bands, spin-polarised): 4.8 min on 4 vCPUs (Intel Xeon).", "Together these used 21 vCPU-minutes."]}}